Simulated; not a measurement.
{"formula": "YCoSn2", "space_group": "P-1", "property": "relaxed structure and formation energy", "method": {"name": "r²SCAN", "program": "dft", "known_error": "On magnetic metals in our tests, it missed measured formation enthalpies by 0.08 eV per atom and volumes by 2% on average. Its competing phases and elements may have used any of our builds. Put on one zero, their energies agreed within 0.13 meV per atom in nine of ten, but about one magnetic run in fifty ended in another state."}, "notes": ["A learned potential took the relaxation's first steps, and DFT finished it. No distortion of lower symmetry was looked for, except any that an order of spins or orbitals brings, so the crystal may be unstable against one.", "The values with spin–orbit coupling rest on a further run, with no atom moved and the spins started along c. All the others leave it out.", "The hull is built from a list of measured and predicted phases of these elements, in the same method. Most of those were relaxed by a learned potential and then loosely by DFT, which in a few left the potential's cell as it was.", "In our tests the cohesive energies of 22 transition metals missed by 0.4 eV per atom on average, and a compound carries its elements' errors in proportion.", "The states at the Fermi level are averaged over about 0.1 eV.", "A label such as Sn1 counts that element's sites, in the structure's order.", "The formation energy is relative to hcp Y (ferromagnetic in r²SCAN, unlike the real metal; the moments lower that metal by about 40 meV per Y atom), ferromagnetic fcc Co (lower in r²SCAN than its usual form) and grey Sn.", "r²SCAN puts the magnetic metals Cr, Fe and Co too low in energy beside many of their compounds, so one that has been made can seem unstable, most of all where that element is among its competing phases. In our tests, the formation energies of CoSb, Co₂P, Zr₂Co, HfCo₂, FeGe, FeSi and Cr₃Si lay about 0.1 to 0.2 eV per atom above measured ones, but those of Pt's alloys with Cr or Fe (CrPt₃, FePt, FePt₃ and Fe₃Pt) lay about as far below. r²SCAN puts grey tin, the reference for Sn, about 0.1 eV per atom too far below white tin, the metal (against the real difference in Mehl et al., arXiv:2010.07168). So a metal's formation energy can be about 0.1 eV too high for each Sn atom, as our fit to measured intermetallics also finds, with a wide scatter. That changes its energy above the hull only where elemental Sn is a competing phase."], "caution": "Some of these results are doubtful; see the notes after them.", "values": {"formation_energy_eV_per_atom": -0.387, "energy_above_hull_meV_per_atom": 93, "cohesive_energy_eV_per_atom": 4.23, "band_gap_eV": 0.0, "states_at_fermi_level_per_eV_per_atom": 0.3, "unenhanced_sommerfeld_coefficient_mJ_per_K2_per_mol_of_atoms": 0.7, "density_g_per_cm3": 7.24, "volume_Å3_per_atom": 22.1, "magnetic_order": "antiferromagnetic", "kind_of_order_is_decided_in_this_method": true, "net_moment_μB_per_formula_unit": 0.0, "formation_energy_with_spin_orbit_eV_per_atom": -0.387, "band_gap_with_spin_orbit_eV": 0.0, "states_at_fermi_level_with_spin_orbit_per_eV_per_atom": 0.3, "dimensions_of_bonding": 3, "is_polar": false, "nearest_neighbours_Å": {"Co–Sn": 2.46, "Y–Sn": 3.16}, "neighbours": {"Y": "9 Sn at 3.16 to 3.45 Å and 4 Co at 3.18 to 3.31 Å", "Co": "5 Sn at 2.46 to 2.62 Å and 4 Y at 3.18 to 3.31 Å", "Sn1": "4 Co (2 at 2.59, 1 at 2.60 and 1 at 2.62 Å), 4 Sn at 3.05 to 3.12 Å and 4 Y (1 at 3.24, 2 at 3.25 and 1 at 3.29 Å) [distorted cuboctahedron]", "Sn2": "1 Co at 2.46 Å, 2 Sn at 2.93 and 2.95 Å and 5 Y at 3.16 to 3.45 Å"}, "lowest_mixture_of_other_formulas": [{"formula": "YSn2", "space_group": "Cmcm", "share_of_atoms": 0.75, "formation_energy_eV_per_atom": -0.639, "structure_is_from": "the Materials Project"}, {"formula": "Co", "share_of_atoms": 0.25}], "energy_above_that_mixture_meV_per_atom": 93}, "structure": {"cell": {"a": 4.345, "b": 4.382, "c": 9.36, "alpha": 97.13, "beta": 90.03, "gamma": 90.36}, "sites": [["Y", "2i", 0.249, 0.1922, 0.2394], ["Co", "2i", 0.2502, 0.2982, 0.6525], ["Sn", "2i", 0.2501, 0.7541, 0.5], ["Sn", "2i", 0.2506, 0.3369, 0.9168]], "relaxed_in": "r²SCAN", "before_relaxation": {"source": "a guess, made by putting other elements into a structure that a learned potential had relaxed, and scaling its cell", "space_group": "Cmcm", "cell": {"a": 4.408, "b": 17.565, "c": 4.406}, "sites": [["Y", "4c", 0, 0.1099, 0.25], ["Co", "4c", 0, 0.3163, 0.25], ["Sn", "4c", 0, 0.4516, 0.25], ["Sn", "4c", 0, 0.7498, 0.25]]}}, "notes_on_the_results": {"notes": ["The crystal's structure is within 0.1 Å of space group P2_1/m.", "The crystal's relaxation began in space group Cmcm with 8 atoms in the primitive cell, and didn't keep that symmetry.", "Another structure of this formula, one from Alexandria in space group Cmcm, lies 14 meV per atom below the crystal. That structure has a formation energy of −0.401 eV per atom and 20.6 Å³ per atom, and is listed with 8 atoms in its primitive cell. On its own mesh of k-points, that structure's gap is zero in r²SCAN.", "Only some starts reach its moments, and DFT often gives such a metal moments that the real one lacks, so this one's may not be real.", "It has no gap, as the valence and conduction bands overlap, by at least 0.56 eV.", "With spin–orbit coupling it has no gap, as the valence and conduction bands overlap by at least 0.54 eV. Without it there is none, as they overlap by at least 0.56 eV. The two overlaps come from different k-points, so a change in them needn't all be the coupling's."]}, "run_times": {"relaxation_and_ground_state": ["The learned potential PET-OMat, first guess at the structure, which DFT may not use (8 atoms): 8 s on 4 vCPUs (Intel Xeon).", "r²SCAN single point, 15 runs (8 atoms): from 16 s (216 k-points, light settings) to 58 s (216 k-points, spin-polarised, light settings) on 4 vCPUs (Intel Xeon), summing to 7.5 min.", "r²SCAN single point, 13 runs (16 atoms): from 16 s (120 k-points, spin-polarised, light settings) to 1.7 min (280 k-points, spin-polarised) on 16 vCPUs, summing to 8.9 min.", "r²SCAN relaxation, 11 runs: from 8 s (8 atoms, 200 k-points, 6 steps) to 4.5 min (16 atoms, 144 k-points, spin-polarised, 14 steps) on 16 vCPUs, summing to 16 min.", "r²SCAN single point with band energies, 3 runs (16 atoms, 280 k-points, spin-polarised): from 56 s (bands at 44 k-points) to 3.0 min (bands at 358 k-points) on 16 vCPUs, summing to 5.5 min.", "r²SCAN single point with density of states (16 atoms, 75 k-points, 600-point k-mesh for the density of states, spin-polarised): 35 s on 16 vCPUs (AMD EPYC).", "r²SCAN+SOC single point with density of states (16 atoms, 75 k-points, 600-point k-mesh for the density of states): 3.9 min on 16 vCPUs (AMD EPYC).", "r²SCAN+SOC single point with band energies (16 atoms, 75 k-points, bands at 12 k-points): 2.3 min on 16 vCPUs (Intel Xeon).", "Together these used 11 vCPU-hours."]}}